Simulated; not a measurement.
{"formula": "TiNiPtIn", "space_group": "F-43m", "property": "relaxed structure and formation energy", "method": {"name": "r²SCAN", "program": "dft", "known_error": "On alloys and other crystals with few anions or none in our tests, it missed measured formation enthalpies by 0.05 eV per atom and volumes by 1.5% on average. Its competing phases and elements may have used any of our builds. Put on one zero, their energies agreed within 0.13 meV per atom in nine of ten, but about one magnetic run in fifty ended in another state."}, "notes": ["A learned potential took the relaxation's first steps, and DFT finished it. No distortion of lower symmetry was looked for, except any that an order of spins or orbitals brings, so the crystal may be unstable against one.", "The values with spin–orbit coupling rest on a further run, with no atom moved. All the others leave it out.", "The hull is built from a list of measured and predicted phases of these elements, in the same method. Most of those were relaxed by a learned potential and then loosely by DFT, which in a few left the potential's cell as it was.", "In our tests the cohesive energies of 22 transition metals missed by 0.4 eV per atom on average, and a compound carries its elements' errors in proportion.", "The states at the Fermi level are averaged over about 0.1 eV.", "Our list of phases has no other structure of this formula, so none was compared."], "structure": {"cell": {"a": 6.272}, "sites": [["Ti", "4a", 0, 0, 0], ["Ni", "4c", 0.25, 0.25, 0.25], ["Pt", "4d", 0.75, 0.75, 0.75], ["In", "4b", 0.5, 0.5, 0.5]], "relaxed_in": "r²SCAN", "before_relaxation": {"source": "a calculated one from the Open Quantum Materials Database", "space_group": "F-43m", "cell": {"a": 6.321}, "sites": [["Ti", "4a", 0, 0, 0], ["Ni", "4c", 0.25, 0.25, 0.25], ["Pt", "4d", 0.75, 0.75, 0.75], ["In", "4b", 0.5, 0.5, 0.5]]}}, "values": {"formation_energy_eV_per_atom": -0.566, "energy_above_hull_meV_per_atom": 103, "cohesive_energy_eV_per_atom": 4.92, "band_gap_eV": 0.0, "states_at_fermi_level_per_eV_per_atom": 0.82, "unenhanced_sommerfeld_coefficient_mJ_per_K2_per_mol_of_atoms": 1.93, "density_g_per_cm3": 11.21, "volume_Å3_per_atom": 15.42, "magnetic_order": "none", "formation_energy_with_spin_orbit_eV_per_atom": -0.559, "band_gap_with_spin_orbit_eV": 0.0, "states_at_fermi_level_with_spin_orbit_per_eV_per_atom": 0.81, "dimensions_of_bonding": 3, "is_polar": false, "nearest_neighbours_Å": {"Ni–In": 2.72, "Ti–Ni": 2.72, "Ti–Pt": 2.72}, "neighbours": {"Ti": "4 Ni at 2.72 Å, 4 Pt at 2.72 Å and 6 In at 3.14 Å", "Ni": "4 Ti at 2.72 Å, 4 In at 2.72 Å and 6 Pt at 3.14 Å", "Pt": "4 Ti at 2.72 Å, 4 In at 2.72 Å and 6 Ni at 3.14 Å", "In": "4 Ni at 2.72 Å, 4 Pt at 2.72 Å and 6 Ti at 3.14 Å"}, "lowest_mixture_of_other_formulas": [{"formula": "Ti2Pt2In", "space_group": "P4_2/mnm", "share_of_atoms": 0.417, "formation_energy_eV_per_atom": -0.87, "structure_is_by_analogy": true}, {"formula": "TiNi3", "space_group": "P6_3/mmc", "share_of_atoms": 0.333, "formation_energy_eV_per_atom": -0.465, "structure_is_from": "the Materials Project"}, {"formula": "PtIn2", "space_group": "Fm-3m", "share_of_atoms": 0.25, "formation_energy_eV_per_atom": -0.608, "structure_is_from": "the Materials Project"}], "energy_above_that_mixture_meV_per_atom": 103}, "notes_on_the_results": {"notes": ["The formation energy is relative to ω-Ti (lower in r²SCAN than its usual form), ferromagnetic fcc Ni, fcc Pt and tetragonal In.", "No lower state came from starting with parallel or opposed spins. The first, coarse run had moments, which died in the relaxation."]}, "run_times": {"relaxation_and_ground_state": ["The learned potential PET-OMat, first guess at the structure, which DFT may not use (4 atoms): 10 s on 4 vCPUs (Intel Xeon).", "r²SCAN single point, 12 runs: from 5 s (4 atoms, 5×5×5 k-mesh, spin-polarised) to 32 s (8 atoms, 256 k-points, spin-polarised, light settings) on 4 vCPUs, summing to 2.3 min.", "r²SCAN relaxation, 3 runs (4 atoms, 4 steps): from 9 s to 28 s (both of those: 9×9×9 k-mesh, spin-polarised) on 4 vCPUs, summing to 49 s.", "r²SCAN single point with band energies (4 atoms, 9×9×9 k-mesh, bands at 132 k-points): 15 s on 4 vCPUs (AMD EPYC).", "r²SCAN single point with density of states (4 atoms, 13×13×13 k-mesh): 17 s on 4 vCPUs (Intel Xeon).", "r²SCAN+SOC single point with density of states (4 atoms, 13×13×13 k-mesh): 12 s on 16 vCPUs (Intel Xeon).", "Together these used 19 vCPU-minutes."]}}